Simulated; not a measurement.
{"material": "amorphous SiO₂/largely crystalline HfO₂ with an oxide layer of 50% Rb and 50% Sr, at 10.9×10¹⁴ cations/cm²", "family": "thinner and thicker dipole layers between amorphous silica and largely crystalline hafnia", "design": {"dopant": "Rb", "codopant": "Sr", "share": 50, "cations": 12}, "added_cations_1e14_per_cm2": {"Rb": 5.44, "Sr": 5.44}, "method": "Learned potentials made this structure. NEP89 quenched the two films, and PET-MAD relaxed them, and then, with every mass set to 25 u, melted the middle of the stack at 5000 K, held it at 3200 K for 4.5 ps, cooled it to 1400 K in 9 ps and then to 100 K, and relaxed it. r²SCAN at 500 eV (PAW, Γ point, dipole correction) then relaxed it for up to 12 steps, towards 0.12 eV/Å. Atoms tagged 0 stayed where the potentials put them, and those tagged 2 moved as one body. The undoped stacks' and crystalline oxides' values were calculated beforehand in the DFT code, with the same PAW files. A threshold shift is the vacuum step of a blank, which is the same stack with a layer of HfO₂, less this stack's. The blank's layer has as many cations as this one. What HSE06 adds to the blank is taken from a blank with eight. No cell was tested for whether bonds still join the silica to the hafnia.", "check_against_measurements": "At this dose the method failed its check. With La, Al and Y, mean shifts from the blank were 0.37 V off, where predicting no shift gives 0.29, though the three came out in the measured order. From the stack with no layer, which wasn't the check's zero, they were 0.20 V off. The measured values were interpolated or scaled from other doses, and the other elements and quantities are unchecked at this one. No measured shift was compared for Rb. Measured with Sr alone, in other stacks: the most negative of five caps of unknown dose (Kirsch et al., Applied Physics Letters, 2008), whose shifts were 0.25 to 0.6 V in size (Sivasubramani et al., VLSI Symposium 2007).", "limits": "There is no silicon channel, gate metal or fixed charge, and the layer was put at the interface by hand. The potentials have no explicit long-range electrostatics. PET-MAD's energies favour large dipoles more than r²SCAN's do, so it probably exaggerates differences between layers. The slab's free faces can set its gap. The melt's height is fixed by an assumed volume for each oxide, which the added thickness mostly repeats.", "note": "This is one small glass. Its step scatters from glass to glass by 0.6 to 1.2 V, depending on the layer, so only the mean of many is a prediction. A state's shares are as the DFT code divides it among the atoms, and another division would give other shares.", "zero_of_the_shifts": "The blank only adds HfO₂ to HfO₂, which should shift nothing, yet its vacuum step lies 0.41 ± 0.05 V from that of the stack with no layer, for an unknown cause. So the zero of these shifts is unsure by about that much, and those from the blank were mostly more negative than the measured ones.", "threshold_shift_of_all_cells_V": {"mean": -2.36, "standard_error": 0.113, "cells": 120, "mean_from_the_stack_with_no_layer": -1.944}, "r2SCAN": {"vacuum_step_hafnia_less_silica_eV": -0.643, "slab_gap_eV": 3.894, "highest_filled_state_shares": {"O": 0.95, "Si": 0.01, "Hf": 0.02, "Sr": 0.01, "Rb": 0.01}, "lowest_empty_state_shares": {"O": 0.48, "Si": 0.05, "Hf": 0.05, "Sr": 0.18, "Rb": 0.25}, "threshold_shift_V": -0.414, "largest_force_left_eV_per_angstrom": 0.047, "dopants": {"Rb": {"effective_coordination_number": 5.58, "oxygen_bond_angstrom": 2.915, "share_of_its_oxygens_on_Si": 0.59, "share_of_its_oxygens_on_Hf": 0.52}, "Sr": {"effective_coordination_number": 5.1, "oxygen_bond_angstrom": 2.506, "share_of_its_oxygens_on_Si": 0.35, "share_of_its_oxygens_on_Hf": 0.68}}, "Si_O_Si_bridges": 43, "oxygens_on_one_Si": 10, "O_O_bonds": 0}, "structure_from_the_learned_potentials": {"cell_angstrom": [10.5, 10.5, 31.0], "elements": "O Si O O Si O O O Si O O O Si Si O O Si O O Si Si Si O O O O O O O Si Si O O Si O Si Si O Si O O O O O O O Si O O Si O Si O Si O Si O O O Si O O O Si O O Si Si O O O O O O Hf O O Hf O Hf O Hf O O Hf O O O O O O Hf O O Hf Hf O O Hf O Hf O O O O O O Hf Hf Hf O Hf O Hf Hf O Hf O O O O Hf O O O Hf Hf O O Hf O O O Hf O O Hf O O O Hf O O O Sr Sr Sr O O Rb O Sr Rb Sr Rb O O Rb O O O Rb Rb Sr O", "tags": "111010011110011110000000011011011100110100001000111110100110100100001011222122221211212122112121111122112111112221121122112212211222121112221221111111111111111111111", "positions_angstrom": [[9.315, 5.994, 10.939], [9.231, 9.489, 12.434], [5.947, 6.146, 9.387], [5.727, 4.44, 7.573], [2.889, 8.013, 11.33], [9.86, 3.636, 6.173], [4.069, 10.345, 7.912], [9.108, 9.629, 10.782], [0.515, 1.182, 12.323], [6.921, 3.889, 9.971], [0.402, 5.002, 12.868], [3.89, 1.062, 5.569], [5.192, 7.603, 6.357], [6.028, 0.853, 11.196], [1.002, 4.865, 10.278], [3.248, 5.698, 9.35], [1.666, 6.128, 9.49], [2.062, 2.992, 5.922], [9.553, 6.292, 6.331], [6.739, 4.906, 8.731], [4.602, 10.347, 6.367], [10.162, 10.208, 6.799], [0.714, 2.523, 8.11], [4.682, 3.587, 5.485], [3.867, 2.398, 7.828], [8.322, 10.104, 13.578], [2.143, 1.441, 12.483], [0.279, 1.008, 6.002], [8.812, 2.183, 9.198], [8.443, 8.65, 9.657], [3.622, 2.554, 6.208], [1.653, 7.532, 10.352], [4.652, 1.372, 12.049], [5.133, 7.965, 16.34], [6.201, 0.14, 6.534], [4.479, 6.776, 9.201], [8.255, 6.83, 11.813], [0.347, 1.447, 10.669], [4.22, 1.172, 8.854], [3.074, 1.137, 10.003], [7.399, 4.626, 5.597], [4.439, 8.884, 5.659], [8.222, 4.952, 8.044], [5.248, 6.187, 5.563], [5.636, 1.205, 9.62], [1.017, 6.368, 8.039], [5.783, 4.693, 5.981], [9.318, 7.638, 8.667], [7.544, 7.71, 10.638], [10.301, 4.82, 11.414], [6.186, 9.886, 11.671], [3.232, 0.695, 11.562], [3.021, 9.599, 11.696], [8.778, 4.847, 6.498], [5.404, 9.229, 17.345], [7.301, 9.563, 7.037], [8.658, 9.953, 6.258], [10.256, 1.968, 13.453], [2.952, 7.121, 12.643], [10.303, 7.266, 7.423], [7.288, 1.87, 11.489], [10.142, 0.188, 8.353], [4.367, 7.405, 7.728], [8.079, 2.864, 10.462], [7.586, 9.566, 8.64], [0.325, 8.695, 6.769], [10.347, 1.604, 9.121], [0.586, 2.57, 6.494], [9.278, 3.552, 11.301], [6.732, 8.081, 6.634], [9.276, 7.839, 12.698], [4.273, 7.796, 10.438], [8.837, 9.454, 23.5], [5.338, 6.732, 23.7], [1.838, 8.206, 25.085], [8.291, 5.532, 18.803], [3.58, 1.81, 25.509], [0.084, 0.369, 23.979], [5.331, 4.202, 23.503], [0.084, 5.618, 23.986], [0.998, 9.812, 19.355], [5.34, 8.205, 25.09], [4.943, 4.061, 19.205], [1.746, 1.479, 20.299], [7.086, 0.368, 23.986], [4.095, 2.878, 21.563], [7.084, 1.807, 25.514], [7.28, 5.528, 21.733], [0.088, 9.501, 25.452], [1.836, 6.731, 23.697], [5.76, 0.862, 19.37], [9.077, 3.905, 21.367], [1.834, 1.482, 23.693], [7.095, 0.393, 21.954], [8.832, 2.954, 25.09], [2.014, 2.952, 21.591], [3.709, 0.163, 21.785], [6.82, 3.057, 21.078], [6.962, 9.941, 18.394], [2.082, 4.269, 20.197], [1.832, 2.953, 25.087], [7.091, 9.501, 25.463], [9.364, 2.921, 19.623], [9.24, 7.798, 20.725], [3.587, 7.061, 25.509], [3.607, 5.695, 21.872], [2.306, 8.082, 21.132], [5.522, 1.434, 21.222], [8.019, 6.31, 16.837], [5.367, 4.608, 21.114], [0.084, 1.806, 25.51], [3.586, 5.618, 23.984], [8.837, 6.732, 23.698], [3.601, 5.378, 18.36], [1.801, 9.984, 21.171], [8.834, 1.484, 23.697], [10.428, 1.159, 19.256], [1.897, 6.439, 19.008], [3.59, 9.504, 25.461], [0.089, 7.059, 25.514], [10.469, 10.479, 21.844], [1.774, 6.148, 20.99], [5.343, 9.452, 23.504], [5.336, 1.48, 23.7], [5.505, 6.4, 20.05], [8.839, 8.205, 25.087], [7.085, 5.617, 23.988], [0.024, 2.79, 21.998], [0.255, 1.395, 17.405], [3.585, 0.368, 23.983], [7.075, 4.25, 25.464], [1.842, 9.453, 23.5], [7.489, 4.476, 16.364], [5.332, 2.956, 25.089], [6.833, 8.83, 20.445], [10.496, 5.476, 21.757], [7.501, 6.905, 20.024], [8.826, 4.204, 23.506], [7.089, 7.058, 25.515], [1.832, 4.202, 23.503], [8.616, 9.578, 21.322], [0.077, 4.25, 25.46], [3.581, 4.253, 25.461], [8.774, 10.498, 19.522], [9.48, 0.728, 15.433], [0.758, 6.987, 14.036], [10.472, 7.904, 18.47], [9.841, 6.716, 16.192], [3.043, 4.238, 16.991], [8.351, 3.836, 13.888], [7.882, 8.019, 18.178], [7.179, 3.071, 18.343], [3.314, 1.483, 17.914], [4.713, 8.194, 21.492], [4.981, 5.01, 15.082], [7.587, 0.713, 17.032], [6.55, 7.263, 15.834], [3.247, 4.126, 11.832], [4.352, 6.769, 17.154], [4.423, 8.453, 14.989], [7.181, 6.13, 12.731], [0.348, 4.226, 17.428], [5.87, 0.337, 14.745], [5.547, 7.971, 12.891], [0.278, 10.056, 12.633]]}, "structure_after_r2SCAN": {"cell_angstrom": [10.5, 10.5, 31.0], "elements": "O Si O O Si O O O Si O O O Si Si O O Si O O Si Si Si O O O O O O O Si Si O O Si O Si Si O Si O O O O O O O Si O O Si O Si O Si O Si O O O Si O O O Si O O Si Si O O O O O O Hf O O Hf O Hf O Hf O O Hf O O O O O O Hf O O Hf Hf O O Hf O Hf O O O O O O Hf Hf Hf O Hf O Hf Hf O Hf O O O O Hf O O O Hf Hf O O Hf O O O Hf O O Hf O O O Hf O O O Sr Sr Sr O O Rb O Sr Rb Sr Rb O O Rb O O O Rb Rb Sr O", "tags": "111010011110011110000000011011011100110100001000111110100110100100001011222122221211212122112121111122112111112221121122112212211222121112221221111111111111111111111", "positions_angstrom": [[9.332, 6.025, 10.942], [9.226, 9.53, 12.375], [5.949, 6.148, 9.374], [5.727, 4.44, 7.573], [3.002, 8.009, 11.323], [9.86, 3.636, 6.173], [4.069, 10.345, 7.912], [9.151, 9.639, 10.729], [0.574, 1.171, 12.271], [6.941, 3.911, 9.978], [0.445, 5.075, 12.853], [3.89, 1.062, 5.569], [5.192, 7.603, 6.357], [6.064, 0.904, 11.118], [1.0, 4.866, 10.263], [3.256, 5.702, 9.361], [1.677, 6.13, 9.498], [2.062, 2.992, 5.922], [9.553, 6.292, 6.331], [6.739, 4.906, 8.731], [4.602, 10.347, 6.367], [10.162, 10.208, 6.799], [0.714, 2.523, 8.11], [4.682, 3.587, 5.485], [3.867, 2.398, 7.828], [8.316, 10.219, 13.46], [2.192, 1.416, 12.472], [0.279, 1.008, 6.002], [8.82, 2.188, 9.206], [8.442, 8.651, 9.645], [3.622, 2.554, 6.208], [1.701, 7.504, 10.423], [4.703, 1.374, 12.016], [5.382, 8.441, 16.187], [6.201, 0.14, 6.534], [4.479, 6.776, 9.201], [8.244, 6.842, 11.798], [0.39, 1.436, 10.642], [4.22, 1.172, 8.854], [3.093, 1.095, 10.005], [7.399, 4.626, 5.597], [4.439, 8.884, 5.659], [8.222, 4.952, 8.044], [5.248, 6.187, 5.563], [5.654, 1.296, 9.567], [1.017, 6.368, 8.039], [5.783, 4.693, 5.981], [9.318, 7.638, 8.667], [7.543, 7.718, 10.619], [10.319, 4.853, 11.418], [6.248, 9.915, 11.482], [3.288, 0.676, 11.562], [3.062, 9.588, 11.724], [8.778, 4.847, 6.498], [5.726, 9.677, 17.216], [7.301, 9.563, 7.037], [8.658, 9.953, 6.258], [10.329, 2.009, 13.362], [3.157, 7.124, 12.632], [10.303, 7.266, 7.423], [7.306, 1.911, 11.483], [10.142, 0.188, 8.353], [4.367, 7.405, 7.728], [8.106, 2.899, 10.462], [7.586, 9.566, 8.64], [0.325, 8.695, 6.769], [10.347, 1.604, 9.121], [0.586, 2.57, 6.494], [9.31, 3.579, 11.292], [6.732, 8.081, 6.634], [9.225, 7.894, 12.666], [4.321, 7.866, 10.368], [9.415, 10.089, 23.054], [5.916, 7.366, 23.253], [2.416, 8.84, 24.638], [8.838, 6.166, 18.411], [4.158, 2.444, 25.062], [0.662, 1.004, 23.532], [5.909, 4.837, 23.056], [0.662, 6.253, 23.539], [1.556, 10.432, 18.901], [5.918, 8.84, 24.643], [5.445, 4.674, 18.819], [2.3, 2.112, 19.848], [7.664, 1.002, 23.54], [4.635, 3.514, 21.183], [7.662, 2.442, 25.068], [7.894, 6.131, 21.324], [0.666, 10.135, 25.006], [2.414, 7.366, 23.251], [6.21, 1.465, 19.003], [9.621, 4.532, 20.93], [2.412, 2.116, 23.246], [7.667, 1.05, 21.51], [9.41, 3.589, 24.643], [2.574, 3.57, 21.161], [4.266, 0.797, 21.346], [7.357, 3.689, 20.636], [7.355, 10.491, 18.086], [2.703, 4.9, 19.762], [2.41, 3.588, 24.64], [7.669, 10.136, 25.016], [9.89, 3.532, 19.186], [9.815, 8.444, 20.315], [4.165, 7.696, 25.062], [4.159, 6.343, 21.428], [2.862, 8.717, 20.642], [6.046, 2.066, 20.846], [8.38, 6.926, 16.483], [5.921, 5.246, 20.708], [0.662, 2.441, 25.064], [4.164, 6.253, 23.537], [9.415, 7.366, 23.252], [3.875, 5.694, 18.022], [2.359, 10.619, 20.712], [9.412, 2.119, 23.25], [10.931, 1.762, 18.851], [2.256, 6.998, 18.589], [4.168, 10.138, 25.014], [0.667, 7.694, 25.067], [11.029, 11.127, 21.376], [2.3, 6.803, 20.562], [5.921, 10.087, 23.057], [5.914, 2.115, 23.254], [6.118, 7.026, 19.713], [9.417, 8.84, 24.64], [7.663, 6.251, 23.541], [0.586, 3.429, 21.545], [0.62, 1.884, 16.979], [4.163, 1.002, 23.536], [7.653, 4.884, 25.017], [2.42, 10.087, 23.053], [7.894, 5.079, 16.068], [5.91, 3.59, 24.642], [7.387, 9.443, 20.085], [11.056, 6.1, 21.317], [8.073, 7.514, 19.665], [9.404, 4.839, 23.059], [7.667, 7.692, 25.068], [2.41, 4.837, 23.057], [9.177, 10.22, 20.903], [0.655, 4.884, 25.013], [4.159, 4.887, 25.014], [9.275, 11.105, 19.073], [9.783, 0.698, 15.293], [0.897, 7.241, 13.767], [10.959, 8.498, 18.071], [10.188, 7.393, 15.837], [3.374, 4.553, 16.634], [8.352, 3.732, 13.852], [8.328, 8.635, 17.781], [7.645, 3.606, 18.007], [3.71, 1.689, 17.404], [5.25, 8.807, 21.068], [5.373, 5.365, 14.869], [7.875, 1.231, 16.648], [6.787, 7.814, 15.541], [3.156, 4.146, 12.019], [4.689, 7.168, 16.934], [4.563, 9.003, 14.925], [7.176, 6.147, 12.72], [0.622, 4.688, 16.804], [6.062, 0.789, 14.588], [5.714, 8.205, 12.97], [0.3, 10.049, 12.614]]}, "run_times": ["melt and quench of 2 cells with the learned potential PET-MAD, 64 runs (165 atoms): 2,137 to 5,387 s each on 4 vCPUs (AMD EPYC, Intel Xeon).", "r²SCAN relaxation, 121 runs (165 atoms): 129 to 1,321 s each on 16 vCPUs (AMD EPYC, Intel Xeon).", "HSE06 single point, 4 runs (165 atoms): 450 to 978 s each on 16 vCPUs (AMD EPYC, Intel Xeon)."]}